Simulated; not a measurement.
{"formula": "K6Pb2O5", "space_group": "P-1", "property": "surface energy and band edges", "of": {"face": "(1 0 1)", "termination": "O, with 2 K at 0.16 Å beneath it as cut"}, "method": {"name": "r²SCAN on a slab, with HSE06 for the band edges that are marked so", "program": "dft", "known_error": "In our tests on ten faces, ionisation energies were on average 0.4 eV off in HSE06 and 0.8 in r²SCAN, and up to 1.1 and 1.7 too low (MgO), and seven faces' affinities 0.3 and 0.4 eV off on average, and up to 0.9 and 1.2; the surface energy is untested."}, "notes": ["The band edges are the crystal's own, and leave out the face's states in the gap.", "The cut breaks 13.9 K–O (2.63 to 2.87 Å) bonds per nm², for the two new faces together.", "The slab is bare and stoichiometric. A learned potential (PET-OMat) chose its cut and starting positions, from which r²SCAN relaxed it, with its middle held. A reconstruction may have been missed.", "The remaining notes are on the crystal's structure and ground state.", "The gap in r²SCAN is typically 20 to 30% too narrow, by our tests."], "caution": "Some of these results are doubtful; see the notes after them.", "values": {"surface_energy_J_per_m2": 0.39, "ionisation_energy_eV": 2.6, "electron_affinity_eV": 0.07, "ionisation_energy_hse06_eV": 2.99, "electron_affinity_hse06_eV": -0.1, "gap_at_face_eV": 1.84, "empty_surface_states_below_conduction_bottom_eV": 0.69, "tensile_surface_stress_averaged_over_directions_N_per_m": 0.4, "outer_atoms_move_out_from_slab_middle_A": {"O": -1.23}}, "structure": {"cell": {"a": 6.408, "b": 7.6, "c": 12.455, "alpha": 78.82, "beta": 84.11, "gamma": 87.73}, "sites": [["K", "2i", 0.0678, 0.3928, 0.1349], ["K", "2i", 0.0906, 0.8672, 0.1246], ["K", "2i", 0.185, 0.0507, 0.3771], ["K", "2i", 0.1958, 0.5122, 0.378], ["K", "2i", 0.2771, 0.7005, 0.6254], ["K", "2i", 0.4198, 0.407, 0.8835], ["Pb", "2i", 0.2569, 0.2103, 0.6363], ["Pb", "2i", 0.4116, 0.8704, 0.8543], ["O", "2i", 0.0147, 0.242, 0.5265], ["O", "2i", 0.1173, 0.3827, 0.743], ["O", "2i", 0.1467, 0.9483, 0.7446], ["O", "2i", 0.245, 0.6735, 0.9777], ["O", "2i", 0.4212, 0.3067, 0.2422]], "relaxed_in": "r²SCAN", "starting_structure": "a calculated one from the Materials Project", "slab": {"atoms": 78, "thickness_A": 17.7, "surface_cell": {"a": 7.6, "b": 13.41, "gamma": 80.7}}}, "ground_state": {"method": "r²SCAN", "program": "dft", "energy_above_hull_meV_per_atom": 0, "magnetic_order": "none"}, "notes_on_the_results": {"notes": ["Relaxing moves O atoms by up to 1.6 Å, so the values are of a face that has rearranged, and may no longer end as it was cut.", "The lowest of the face's empty states lies only 0.76 eV under the vacuum level, and so may reach well outside the face.", "The values leave out spin–orbit coupling, which takes the crystal's gap from 2.53 to 2.53 eV, and can move both band edges.", "Another cut of this face gives 0.33 J/m²."]}, "run_times": {"this_property": ["The learned potential PET-OMat, first guess at the structure, which DFT may not use (26 atoms): 11 s on 4 vCPUs (AMD EPYC).", "The learned potential PET-OMat, screening and relaxations of candidate slabs, 4 runs: from 3.1 min (at most 128 atoms, 1 face) to 13 min (at most 128 atoms, 18 faces) on 16 vCPUs, summing to 29 min.", "r²SCAN relaxation in a fixed cell, 11 runs (cell with vacuum): from 46 s (52 atoms, 6 k-points, 5 steps) to 9.6 min (156 atoms, 10 k-points, 6 steps) on 16 vCPUs (Intel Xeon), summing to 36 min.", "r²SCAN single point, 19 runs: from 14 s (52 atoms, 2 k-points, cell with vacuum) to 8.0 min (156 atoms, 16 k-points, cell with vacuum) on 16 vCPUs (Intel Xeon), summing to 40 min.", "r²SCAN single point with band energies, 7 runs: from 12 s (26 atoms, 18 k-points, bands at 1 k-point) to 14 min (156 atoms, 16 k-points, bands at 11 k-points, cell with vacuum) on 16 vCPUs (Intel Xeon), summing to 35 min.", "HSE06 single point with band energies (26 atoms, 18 k-points, bands at 4 k-points): 38 s on 32 vCPUs (AMD EPYC).", "HSE06 single point, 5 runs (cell with vacuum): from 47 s (52 atoms, 2 k-points) to 17 min (104 atoms, 4 k-points) on 16 vCPUs (Intel Xeon), summing to 47 min.", "Together these used 50 vCPU-hours.", "These runs were for 5 cuts of its faces together."]}}